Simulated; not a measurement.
{"formula": "Ba2MgAu4Al3", "space_group": "P-4m2", "property": "Mössbauer parameters", "of": {"nucleus": "197Au"}, "method": {"name": "r²SCAN", "program": "dft", "known_error": "Those of linear gold(I) were 11 to 38% too small, and those of square-planar gold(III) up to 1.9 mm/s off, most of all where the measured one is near zero."}, "notes": ["Spin–orbit coupling is left out, which can move the gradients at and beside Au. In our tests it moved some heavy elements' by next to nothing, and Bi's in Bi₂Se₃ by over half.", "The line was fitted to shifts from −1.47 to +2.45 mm/s, so one outside that range may be further off."], "structure": {"cell": {"a": 4.717, "c": 10.461}, "sites": [["Ba", "2g", 0, 0.5, 0.2545], ["Mg", "1a", 0, 0, 0], ["Au", "1c", 0.5, 0.5, 0.5], ["Au", "1d", 0, 0, 0.5], ["Au", "2g", 0, 0.5, 0.8687], ["Al", "1b", 0.5, 0.5, 0], ["Al", "2g", 0, 0.5, 0.6158]], "relaxed_in": "r²SCAN", "starting_structure": "a calculated one from the Alexandria database"}, "values": {"sites": {"Au1": {"isomer_shift_mm_per_s": null, "quadrupole_splitting_mm_per_s": 1.77, "Vzz_1e21_V_per_m2": 16.7, "asymmetry": 0, "Vzz_axis": "along c"}, "Au2": {"isomer_shift_mm_per_s": null, "quadrupole_splitting_mm_per_s": 1.21, "Vzz_1e21_V_per_m2": 11.4, "asymmetry": 0, "Vzz_axis": "along c"}, "Au3": {"isomer_shift_mm_per_s": null, "quadrupole_splitting_mm_per_s": 2.39, "Vzz_1e21_V_per_m2": 22.0, "asymmetry": 0.38, "Vzz_axis": "at right angles to c"}}}, "ground_state": {"method": "r²SCAN", "program": "dft", "energy_above_hull_meV_per_atom": 43, "magnetic_order": "none"}, "notes_on_the_results": {"notes": ["The parameters are for atoms at rest. Velocities are for the γ ray of 77.3 keV. The splitting has the sign of eQVzz, for the ground level's tabulated quadrupole moment Q of +547 mb (Stone, IAEA, INDC(NDS)-0833, 2021). A site's number counts its element's sites in the structure's order.", "At Au1 the isomer shift comes out as +5.18 mm/s.", "At Au2 the isomer shift comes out as +5.05 mm/s.", "At Au3 the isomer shift comes out as +5.47 mm/s.", "By Löwdin's projections in the DFT code, Au1's d orbitals hold 9.62 electrons, and dxy + dx²−y² − (dxz + dyz)/2 − dz² is −0.02, with z along the axis of Vzz; Au2's d orbitals hold 9.62 electrons, and dxy + dx²−y² − (dxz + dyz)/2 − dz² is −0.01, with z along the axis of Vzz; Au3's d orbitals hold 9.66 electrons, and dxy + dx²−y² − (dxz + dyz)/2 − dz² is −0.04, with z along the axis of Vzz. These counts move charge from anions to cations, so they compare only between sites with like neighbours, and to about 0.03 electron. A positive imbalance makes Vzz more positive, but uneven p orbitals, which aren't counted, often outweigh it.", "The isomer shift is against a source in Pt, from the density at the nucleus by a straight line that is fitted to the measured shifts of 12 sites. It misses those by nearly a fifth of their range, so the shift isn't given as a value."]}, "run_times": {"this_property": ["r²SCAN single point with electric field gradients (10 atoms, 1,690 k-points): 2.8 min on 4 vCPUs (Intel Xeon).", "r²SCAN single point with electric field gradients on a coarser k-mesh as a check (10 atoms, 784 k-points): 31 s on 4 vCPUs (Intel Xeon).", "r²SCAN single point (10 atoms, 384 k-points): 36 s on 4 vCPUs (AMD EPYC).", "Together these used 15 vCPU-minutes."]}}